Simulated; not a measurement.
{"formula": "EuRu2P2", "space_group": "I4/mmm", "property": "orbital make-up of the electronic states", "method": {"name": "r²SCAN, with Löwdin's projections of the states", "program": "our DFT code", "known_error": "In our tests on 61 crystals, our DFT code and VASP agreed within 0.05 eV on a centre and 1 point on a share nine times in ten, but another choice of orbitals often changes a share by 10 to 60% of itself, and typically moves a centre by 0.1 eV, or by 0.3 for an early metal's d and 0.7 for a metal's p."}, "notes": ["Our DFT code projects the states on free atoms' orbitals, made orthogonal by Löwdin's method, and our own script averages over energy, so counts and shares are approximate.", "A shell's centre is the mean energy of the middle 80% of its filled states, over all its element's atoms, and its marks are the means around their 10% and 90% points. Its count includes its share of the bonds, so a formally empty shell has one too.", "Energies are from the Fermi level, and states are counted down to −12 eV, or −17 for Eu 5d and P 3p. A shell may have gaps between its marks, so its centre is a mean and needn't be a level. Weight in a distant band can pull a mark far out, and the centre too.", "Densities of states are of both spins, and are converged to about 5%, except beside narrow peaks and in dips. Those at the Fermi level are averaged over about 0.1 eV, so beside a steep edge they take in its tail.", "The rest of the states lies in shells that aren't named, such as most elements' outer s, or in no orbital, as between the atoms. Most metals' empty p shells aren't projected on, so their neighbours' counts and shares take in part of that weight.", "The d shell of Eu is wide enough to take in part of the neighbours' states, so its weight in the filled states and at the Fermi level can be too high.", "These states are calculated without spin–orbit coupling, which would split Eu 4f.", "The remaining notes are on the crystal's structure and ground state.", "r²SCAN puts Eu's filled 4f levels too high, which narrows the gap of a compound of divalent Eu or closes it, and its volume can be 5% too small.", "r²SCAN can choose the wrong magnetic order in a metal."], "structure": {"cell": {"a": 4.024, "c": 10.776}, "sites": [["Eu", "2a", 0, 0, 0], ["Ru", "4d", 0, 0.5, 0.25], ["P", "4e", 0, 0, 0.3556]], "relaxed_in": "r²SCAN", "starting_structure": "a calculated one from the Materials Project"}, "values": {"filled_shells": {"Eu 5d": {"electrons_per_atom": 1.6, "centre_eV": null, "lower_mark_eV": null, "upper_mark_eV": -0.7}, "Eu 4f": {"electrons_per_atom": 6.8, "centre_eV": -0.46, "lower_mark_eV": -0.6, "upper_mark_eV": -0.3}, "Ru 4d": {"electrons_per_atom": 7.4, "centre_eV": -3.15, "lower_mark_eV": -6.0, "upper_mark_eV": -1.0}, "P 3p": {"electrons_per_atom": 3.3, "centre_eV": -4.83, "lower_mark_eV": -6.4, "upper_mark_eV": -2.1}}, "states_at_the_fermi_level_per_eV_per_atom": 0.43, "mean_states_per_eV_per_atom_in_ranges_from_the_fermi_level": {"−1.5 to 0 eV": 1.45, "−0.3 to 0 eV": 0.67, "0 to 0.3 eV": 0.42, "0 to 1.5 eV": 0.52}, "shares_at_the_fermi_level_percent": {"Ru 4d": 34, "Eu 4f": 25, "P 3p": 19, "Eu 5d": 11, "the rest": 10}, "states_at_the_fermi_level_per_eV_per_atom_of_its_element": {"Eu 5d": 0.24, "Eu 4f": 0.53, "Ru 4d": 0.37, "P 3p": 0.21}}, "ground_state": {"method": "r²SCAN", "program": "our DFT code", "energy_above_hull_meV_per_atom": 0, "magnetic_order": "ferromagnetic"}, "notes_on_the_results": {"notes": ["Part of Eu 5d lies far down, among the s bands, which pull its lower mark down to −11.2 eV, and can pull its centre too, which comes out at −4.00 eV, so neither is given as a value.", "Within 1.5 eV of the Fermi level the density of states, per eV and atom and averaged over about 0.1 eV, is highest (5.44) at −0.45 eV. It stays above half of that from −0.58 to −0.33 eV. Within 1.5 eV of the Fermi level it is lowest (0.36) at +0.95 eV."]}, "run_times": {"this_property": ["Our DFT code, r²SCAN single point with density of states (5 atoms, 10×10×10 k-mesh, 17×17×17 k-mesh for the density of states, spin-polarised): 25 s on 16 vCPUs (AMD EPYC)."]}}